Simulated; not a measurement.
{"material": "amorphous SiO₂/largely crystalline HfO₂ with an oxide layer of 50% Ba and 50% La, at 3.6×10¹⁴ cations/cm²", "family": "thinner and thicker dipole layers between amorphous silica and largely crystalline hafnia", "design": {"dopant": "La", "codopant": "Ba", "share": 50, "cations": 4}, "added_cations_1e14_per_cm2": {"Ba": 1.81, "La": 1.81}, "method": "Learned potentials made this structure. NEP89 quenched the two films, and PET-MAD relaxed them, and then, with every mass set to 25 u, melted the middle of the stack at 5000 K, held it at 3200 K for 4.5 ps, cooled it to 1400 K in 9 ps and then to 100 K, and relaxed it. r²SCAN at 500 eV (PAW, Γ point, dipole correction) then relaxed it for up to 12 steps, towards 0.12 eV/Å. Atoms tagged 0 stayed where the potentials put them, and those tagged 2 moved as one body. The undoped stacks' and crystalline oxides' values were calculated beforehand in the DFT code, with the same PAW files. A threshold shift is the vacuum step of a blank, which is the same stack with a layer of HfO₂, less this stack's. The blank's layer has as many cations as this one. What HSE06 adds to the blank is taken from a blank with eight. No cell was tested for whether bonds still join the silica to the hafnia.", "check_against_measurements": "At this dose the method failed its check. With La, Al and Y, mean shifts from the blank were 0.165 V off, where predicting no shift gives 0.166, though the three came out in the measured order. From the stack with no layer, which wasn't the check's zero, they were 0.05 V off. The measured values were interpolated or scaled from other doses, and the other elements and quantities are unchecked at this one. No measured shift was compared for Ba. Measured with La alone, in other stacks: −55 mV for each 10¹⁴/cm² (Suarez-Segovia et al., IEEE Electron Device Letters), and −0.35 V from a cap of unknown dose (Sato et al., VLSI Symposium 2008).", "limits": "There is no silicon channel, gate metal or fixed charge, and the layer was put at the interface by hand. The potentials have no explicit long-range electrostatics. PET-MAD's energies favour large dipoles more than r²SCAN's do, so it probably exaggerates differences between layers. The slab's free faces can set its gap. The melt's height is fixed by an assumed volume for each oxide, which the added thickness mostly repeats.", "note": "This is one small glass. Its step scatters from glass to glass by 0.6 to 1.2 V, depending on the layer, so only the mean of many is a prediction. A state's shares are as the DFT code divides it among the atoms, and another division would give other shares.", "zero_of_the_shifts": "The blank only adds HfO₂ to HfO₂, which should shift nothing, yet its vacuum step lies 0.21 ± 0.05 V from that of the stack with no layer, for an unknown cause. So the zero of these shifts is unsure by about that much, and those from the blank were mostly more negative than the measured ones.", "threshold_shift_of_all_cells_V": {"mean": -0.642, "standard_error": 0.069, "cells": 128, "mean_from_the_stack_with_no_layer": -0.429}, "r2SCAN": {"vacuum_step_hafnia_less_silica_eV": 0.008, "slab_gap_eV": 3.942, "highest_filled_state_shares": {"O": 0.96, "Si": 0.0, "Hf": 0.04, "La": 0.0, "Ba": 0.0}, "lowest_empty_state_shares": {"O": 0.64, "Si": 0.19, "Hf": 0.04, "La": 0.05, "Ba": 0.08}, "threshold_shift_V": -1.455, "largest_force_left_eV_per_angstrom": 0.535, "dopants": {"Ba": {"effective_coordination_number": 5.14, "oxygen_bond_angstrom": 2.681, "share_of_its_oxygens_on_Si": 0.33, "share_of_its_oxygens_on_Hf": 0.75}, "La": {"effective_coordination_number": 5.75, "oxygen_bond_angstrom": 2.401, "share_of_its_oxygens_on_Si": 0.23, "share_of_its_oxygens_on_Hf": 0.85}}, "Si_O_Si_bridges": 46, "oxygens_on_one_Si": 4, "O_O_bonds": 0}, "structure_from_the_learned_potentials": {"cell_angstrom": [10.5, 10.5, 28.0], "elements": "O Si O O O O Si O O O Si O O Si O O Si Si Si O O Si O O O Si Si O Si O O O Si O O Si Si O O Si O Si O Si O O O O Si Si O O Si O O Si O O Si O O O O O O O Si O O O Si O O O Hf O O O O O Hf O O Hf O O Hf O O O Hf O O O Hf O O O Hf O Hf O O O O O O O O O O O Hf O O Hf Hf Hf O O Hf O O Hf Hf Hf Hf Hf Hf Hf O O O Hf Hf Hf O O O O O O Hf O La O O Ba O Ba O La O", "tags": "010010001011001101110100101100110100100110001000000100100001011101101111112212221112112212212112212111222112122222112122222121222111111121111212111111111", "positions_angstrom": [[7.891, 5.193, 6.448], [9.316, 1.839, 10.494], [6.822, 0.282, 8.178], [1.609, 0.13, 8.128], [1.739, 2.1, 10.371], [0.536, 1.276, 6.007], [8.693, 3.921, 7.112], [8.406, 7.182, 8.149], [3.616, 8.716, 11.844], [0.491, 7.145, 8.041], [8.759, 4.689, 10.222], [7.8, 1.744, 9.99], [2.058, 3.404, 5.498], [9.74, 7.282, 9.088], [9.59, 6.118, 10.256], [7.053, 8.81, 9.989], [4.563, 2.6, 8.386], [2.194, 8.025, 11.515], [3.759, 4.362, 13.293], [5.09, 4.901, 12.437], [5.439, 8.671, 7.881], [9.925, 9.453, 11.239], [3.94, 5.146, 5.359], [1.858, 6.798, 5.768], [2.513, 4.796, 9.642], [4.308, 0.776, 6.058], [5.892, 5.686, 11.268], [0.992, 9.213, 11.624], [6.03, 9.64, 9.032], [7.02, 7.79, 5.975], [10.046, 0.37, 14.838], [6.084, 9.561, 12.319], [7.302, 1.797, 8.444], [9.813, 8.756, 9.779], [4.41, 7.724, 5.613], [0.564, 7.515, 6.445], [7.101, 8.534, 11.574], [9.622, 7.086, 5.817], [4.414, 2.258, 5.309], [2.739, 3.439, 10.515], [9.697, 0.582, 11.491], [1.221, 1.483, 8.93], [6.127, 2.892, 8.484], [3.434, 6.524, 6.095], [6.602, 7.032, 11.931], [3.928, 3.719, 7.432], [5.436, 10.142, 5.7], [4.317, 1.161, 7.65], [8.194, 6.815, 6.569], [3.628, 3.622, 5.843], [8.135, 2.38, 7.16], [1.789, 7.02, 12.662], [0.884, 2.815, 6.427], [3.536, 6.479, 7.705], [10.127, 1.423, 9.156], [1.424, 10.497, 6.506], [8.848, 4.271, 8.673], [2.868, 0.084, 5.77], [5.616, 8.594, 6.264], [9.492, 3.399, 11.009], [0.703, 9.109, 6.188], [7.222, 4.877, 10.728], [3.992, 0.652, 12.551], [4.91, 10.221, 10.069], [10.112, 3.799, 6.339], [4.082, 2.754, 9.915], [3.342, 6.178, 9.317], [1.507, 2.741, 7.943], [4.83, 6.066, 10.066], [8.665, 8.759, 12.097], [4.602, 9.989, 11.673], [2.447, 7.353, 10.043], [1.982, 6.204, 16.742], [5.292, 5.89, 17.008], [10.4, 0.519, 21.161], [8.653, 9.903, 20.874], [10.48, 0.736, 19.056], [6.901, 9.581, 22.686], [8.652, 7.179, 20.682], [8.648, 1.93, 20.675], [1.685, 6.856, 14.67], [7.112, 10.039, 15.433], [1.485, 0.961, 16.749], [5.15, 8.434, 22.264], [10.366, 3.192, 18.489], [1.932, 3.495, 16.707], [1.649, 8.435, 22.267], [1.649, 4.657, 20.877], [7.082, 8.364, 18.652], [5.15, 9.904, 20.872], [8.649, 3.18, 22.261], [7.218, 2.006, 14.043], [8.651, 4.654, 20.875], [10.43, 6.143, 18.928], [8.617, 7.089, 18.475], [3.401, 1.888, 22.631], [3.405, 7.139, 22.639], [8.377, 2.979, 16.572], [6.9, 5.768, 21.166], [3.919, 3.011, 14.121], [8.378, 1.186, 15.373], [5.281, 0.895, 16.93], [5.148, 4.656, 20.876], [6.897, 7.14, 22.634], [6.899, 1.888, 22.629], [8.675, 0.403, 17.264], [2.706, 3.853, 12.074], [5.146, 7.181, 20.679], [5.15, 3.421, 16.808], [5.148, 1.93, 20.675], [10.396, 1.887, 22.634], [1.649, 9.905, 20.874], [3.4, 0.519, 21.16], [1.647, 7.183, 20.685], [1.157, 8.698, 15.241], [8.766, 1.952, 18.58], [8.651, 8.433, 22.265], [3.506, 4.641, 17.155], [3.399, 9.581, 22.687], [1.646, 1.932, 20.677], [5.148, 3.18, 22.261], [10.402, 9.58, 22.69], [10.397, 7.138, 22.643], [1.661, 7.137, 18.536], [10.399, 5.77, 21.169], [1.686, 2.027, 18.429], [1.648, 3.183, 22.263], [6.902, 0.517, 21.159], [3.399, 5.771, 21.168], [6.559, 9.938, 17.418], [6.782, 0.677, 19.054], [3.232, 5.464, 14.357], [4.931, 8.73, 17.392], [6.835, 4.473, 17.336], [5.307, 7.218, 18.515], [5.037, 2.06, 18.551], [6.899, 4.329, 22.689], [6.92, 5.842, 19.015], [9.463, 8.289, 17.161], [3.427, 3.436, 18.741], [1.549, 8.942, 18.063], [10.399, 4.328, 22.691], [0.342, 9.854, 16.743], [3.398, 4.329, 22.691], [10.399, 4.529, 16.597], [3.384, 0.9, 19.051], [10.488, 5.973, 14.716], [1.66, 1.232, 13.682], [6.942, 3.168, 18.785], [8.577, 7.731, 14.809], [8.315, 5.841, 16.85], [5.265, 1.256, 14.562], [3.452, 6.195, 18.932]]}, "structure_after_r2SCAN": {"cell_angstrom": [10.5, 10.5, 28.0], "elements": "O Si O O O O Si O O O Si O O Si O O Si Si Si O O Si O O O Si Si O Si O O O Si O O Si Si O O Si O Si O Si O O O O Si Si O O Si O O Si O O Si O O O O O O O Si O O O Si O O O Hf O O O O O Hf O O Hf O O Hf O O O Hf O O O Hf O O O Hf O Hf O O O O O O O O O O O Hf O O Hf Hf Hf O O Hf O O Hf Hf Hf Hf Hf Hf Hf O O O Hf Hf Hf O O O O O O Hf O La O O Ba O Ba O La O", "tags": "010010001011001101110100101100110100100110001000000100100001011101101111112212221112112212212112212111222112122222112122222121222111111121111212111111111", "positions_angstrom": [[7.891, 5.193, 6.448], [9.333, 1.811, 10.501], [6.822, 0.282, 8.178], [1.609, 0.13, 8.128], [1.758, 2.096, 10.359], [0.536, 1.276, 6.007], [8.693, 3.921, 7.112], [8.406, 7.182, 8.149], [3.554, 8.824, 11.887], [0.491, 7.145, 8.041], [8.868, 4.676, 10.213], [7.816, 1.755, 9.984], [2.058, 3.404, 5.498], [9.74, 7.282, 9.088], [9.691, 6.107, 10.245], [7.045, 8.82, 9.995], [4.563, 2.6, 8.386], [2.243, 7.963, 11.484], [4.115, 4.198, 13.2], [5.331, 4.714, 12.243], [5.439, 8.671, 7.881], [9.936, 9.407, 11.243], [3.94, 5.146, 5.359], [1.858, 6.798, 5.768], [2.609, 4.794, 9.772], [4.308, 0.776, 6.058], [6.005, 5.685, 11.16], [0.954, 9.016, 11.644], [6.03, 9.64, 9.032], [7.02, 7.79, 5.975], [10.445, -0.081, 14.476], [6.057, 9.567, 12.285], [7.302, 1.797, 8.444], [9.794, 8.76, 9.756], [4.41, 7.724, 5.613], [0.564, 7.515, 6.445], [7.099, 8.542, 11.584], [9.622, 7.086, 5.817], [4.414, 2.258, 5.309], [2.809, 3.376, 10.567], [9.73, 0.529, 11.445], [1.221, 1.483, 8.93], [6.127, 2.892, 8.484], [3.434, 6.524, 6.095], [6.614, 7.027, 11.903], [3.928, 3.719, 7.432], [5.436, 10.142, 5.7], [4.317, 1.161, 7.65], [8.194, 6.815, 6.569], [3.628, 3.622, 5.843], [8.135, 2.38, 7.16], [2.001, 6.762, 12.476], [0.884, 2.815, 6.427], [3.536, 6.479, 7.705], [10.129, 1.433, 9.138], [1.424, 10.497, 6.506], [8.848, 4.271, 8.673], [2.868, 0.084, 5.77], [5.616, 8.594, 6.264], [9.549, 3.377, 10.995], [0.703, 9.109, 6.188], [7.344, 4.921, 10.663], [4.151, 0.808, 12.436], [4.874, 10.208, 10.017], [10.112, 3.799, 6.339], [4.116, 2.696, 9.913], [3.404, 6.174, 9.321], [1.507, 2.741, 7.943], [4.927, 6.08, 9.992], [8.664, 8.725, 12.08], [4.595, 10.029, 11.62], [2.561, 7.41, 9.973], [2.311, 5.458, 16.412], [5.667, 5.091, 16.602], [10.831, -0.217, 20.775], [9.084, 9.167, 20.488], [10.897, -0.044, 18.626], [7.332, 8.845, 22.3], [9.082, 6.443, 20.296], [9.079, 1.193, 20.289], [1.895, 6.354, 14.454], [7.572, 9.415, 15.03], [1.952, 0.206, 16.41], [5.58, 7.697, 21.877], [10.853, 2.454, 18.135], [2.264, 2.78, 15.949], [2.08, 7.699, 21.881], [2.08, 3.92, 20.491], [7.38, 7.668, 18.444], [5.58, 9.168, 20.485], [9.08, 2.444, 21.875], [7.62, 1.526, 13.693], [9.081, 3.918, 20.488], [10.791, 5.447, 18.509], [8.946, 6.449, 18.137], [3.832, 1.152, 22.244], [3.835, 6.403, 22.253], [8.788, 2.369, 16.258], [7.331, 5.032, 20.779], [4.432, 3.011, 14.248], [8.752, 0.582, 14.987], [5.705, 0.098, 16.586], [5.578, 3.92, 20.489], [7.327, 6.404, 22.248], [7.33, 1.152, 22.242], [9.101, -0.167, 16.875], [2.936, 3.628, 12.162], [5.577, 6.444, 20.293], [5.694, 2.596, 16.395], [5.578, 1.194, 20.288], [10.827, 1.151, 22.247], [2.08, 9.169, 20.488], [3.83, -0.217, 20.773], [2.077, 6.446, 20.298], [1.104, 8.021, 15.047], [9.168, 1.322, 18.218], [9.082, 7.696, 21.879], [3.923, 3.839, 16.366], [3.829, 8.845, 22.301], [2.077, 1.196, 20.291], [5.579, 2.444, 21.874], [10.832, 8.843, 22.304], [10.828, 6.401, 22.257], [2.06, 6.388, 18.202], [10.83, 5.034, 20.782], [2.139, 1.287, 18.06], [2.079, 2.446, 21.877], [7.332, -0.219, 20.773], [3.829, 5.034, 20.781], [7.037, 9.163, 17.031], [7.225, -0.04, 18.654], [3.677, 5.36, 14.205], [5.469, 7.913, 16.838], [7.259, 3.776, 16.978], [5.674, 6.461, 18.106], [5.482, 1.315, 18.158], [7.33, 3.592, 22.302], [7.305, 5.136, 18.627], [9.506, 7.8, 16.842], [3.782, 2.69, 18.044], [1.777, 8.174, 17.742], [10.83, 3.592, 22.304], [0.568, 9.27, 16.6], [3.828, 3.592, 22.304], [10.761, 3.936, 16.32], [3.82, 0.184, 18.681], [10.838, 5.261, 14.365], [1.989, 1.151, 13.856], [7.361, 2.48, 18.456], [8.941, 7.075, 14.454], [8.677, 5.214, 16.483], [5.651, 0.953, 14.37], [3.869, 5.533, 18.587]]}, "run_times": ["melt and quench of 2 cells with the learned potential PET-MAD, 64 runs (153 atoms): 1,863 to 4,908 s each on 4 vCPUs (AMD EPYC, Intel Xeon).", "r²SCAN relaxation, 128 runs (153 atoms): 119 to 816 s each on 16 vCPUs (AMD EPYC, Intel Xeon).", "HSE06 single point, 4 runs (153 atoms): 329 to 444 s each on 16 vCPUs (AMD EPYC)."]}